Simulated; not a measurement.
{"property": "charge levels of a point defect", "host": "rutile GeO₂", "formula": "GeO2", "space_group": "P4_2/mnm", "defect": "Sb on a site of Ge", "symbol": "Sb_Ge", "method": "The defects' values and the gaps are calculated by DFT, and not measured. The main ones are the hybrid HSE06's, with PBE0's and r²SCAN's beside them where those were obtained. The program is the DFT code, a plane-wave PAW code, at 420 eV, with one mean-value k-point in each supercell. In every functional the cell is held at r²SCAN's lattice, and the host's sites and the distances between them are r²SCAN's. At each charge r²SCAN relaxed many starts in the small cell (sites, bonds made or broken, spins and random moves), and the best of those in the main cell. HSE06 then relaxed the best few at the charges that might be stable, with further starts where a carrier might settle on one atom. PBE0, whose gap is wider, relaxed HSE06's lowest states again. Charged cells have Kumagai and Oba's correction (Phys. Rev. B 89, 195205), by our own code, with the static permittivity. Band edges are the perfect crystal's in the same functional, a hybrid's from a coarse mesh plus r²SCAN's change to a fine one, and they aren't shifted to the measured gap. As a check of the size, r²SCAN's lowest structures were relaxed again in the large cell. There is no spin–orbit coupling, dispersion term or vibrational energy. Each run's spin is collinear and fixed. Open shells with no net spin were tried only on dangling bonds in a covalent crystal, or where some moments had turned over by themselves. Holes on separate anions were mostly tried only with parallel spins, so their net spin is undecided.", "known_error": "Against 60 measured levels of pairs, most of them in Si and none a deep one in an oxide, this method's HSE06 missed by 0.09 eV on average and by at most 0.42, so close levels or spins may be in the wrong order, and 14 of the 60 came out metastable or at or beyond a band's edge. Against 18 measured binding energies HSE06 missed by 0.21 eV on average and by at most 0.74, nearly always binding too strongly. Other functionals' values weren't checked against measurements. Levels in wide-gap oxides and nitrides are probably less sure, since they move with the share of exact exchange. The large cell moved about 95% of r²SCAN's levels and bindings by 0.09 eV or less, though it tends to move a layered host's further. Searching 61 defects again, with three times the random moves, found a lower state in HSE06 for 5 of them, by 0.2 to 0.5 eV, and at 7 of 183 stable charges.", "definitions": "Each charge has the lowest sites, shape and spin that were found for it, so a level may join states on unlike sites. Levels are thermodynamic. Stable charges, structures and unlabelled values are HSE06's. A level at or just beyond an edge is of a localised state, and may lie inside the real gap, above all where HSE06's is too narrow. Another functional's values are for the same charges, from its own valence band, and may lie outside its own gap. They're left out where no such state was obtained in it, or its lowest isn't counted. A state isn't counted if a carrier has over 30% of its weight spread on the far half of the atoms, so shallow, hydrogen-like levels are missing, and such a donor or acceptor shows as charged across the gap. Nor is one in which the host breaks down at an extreme charge, by joining its anions with more holes than the parts bring or by further atoms leaving their sites, though most that have a milder charge's shape do count, as do most pairs with v_O at +2. Such states weren't searched in full. A state's energy is its cell's less the perfect cell's, with its electrons exchanged at the valence band's top and no reservoir for its atoms. Its nearest atoms are in Å from its middle. An atom's moment is the spin in its share of the cell, which can be a neighbour's dangling bond's. A small v is a vacancy.", "notes_with_values_in_HSE06_unless_they_name_another_method": [], "band_gap_eV": {"HSE06": 3.74, "PBE0": 4.47, "r2SCAN": 2.52}, "stable_charges_in_HSE06": [1], "charge_transition_levels": [], "states": [{"method": "HSE06", "charge": 1, "stable_for_fermi_levels_eV": [0.0, 3.74], "net_spin_μB": 0, "structure": "One Sb lies on a 6-fold site of Ge, with 6 O at 1.95 to 1.96 Å.", "energy_eV": {"HSE06": -2193.772}, "of_which_Kumagai_Oba_correction_eV": 0.24, "nearest_atoms": ["Sb 0.00 0.00 0.00", "O 0.87 -0.87 1.51", "O 0.87 -0.87 -1.51", "O -0.87 0.87 -1.51", "O -0.87 0.87 1.51", "O 1.38 1.38 0.00", "O -1.38 -1.38 0.00"]}], "search": {"charges_tried": [-1, 0, 1], "r2SCAN_relaxations_in_the_small_cell": 165, "r2SCAN_relaxations_in_the_main_cell": 3, "HSE06_relaxations": 1}, "host_crystal": {"lattice": "relaxed in r²SCAN", "primitive_cell_Å": ["0.0000 0.0000 2.8698", "4.4105 0.0000 0.0000", "0.0000 4.4105 0.0000"], "atoms_Å": ["Ge 0.0000 0.0000 0.0000", "Ge 2.2052 2.2052 1.4349", "O 1.3496 1.3496 0.0000", "O 3.0609 3.0609 0.0000", "O 0.8556 3.5549 1.4349", "O 3.5549 0.8556 1.4349"], "static_permittivity_in_r2SCAN_xx_yy_zz": [14.1, 14.1, 10.4], "supercells": {"small": {"atoms": 84, "nearest_image_Å": 9.7}, "main": {"atoms": 144, "nearest_image_Å": 12.3, "matrix": [[3, 0, 2], [-3, 2, 0], [-3, 0, 2]], "k_point": [0.23, -0.23, 0.25]}, "large": {"atoms": 360, "nearest_image_Å": 16.4}}}, "run_times": ["search of many r²SCAN relaxations, four at a time, in the small cell, 3 runs (84 atoms): 626 to 1,037 s each on 16 vCPUs (AMD EPYC).", "r²SCAN relaxation, in the main cell, 4 runs: 36 to 124 s each on 8 vCPUs (AMD EPYC).", "HSE06 band edges, in the primitive cell (6 atoms): 9 s on 32 vCPUs (AMD EPYC).", "r²SCAN band edges, in the primitive cell, 2 runs (6 atoms): 5 to 11 s each on 32 vCPUs (AMD EPYC).", "HSE06 relaxation, in the main cell, 2 runs: 5 to 6 s each on one H100.", "r²SCAN relaxation, in the large cell, 2 runs: 5 to 6 s each on one H100.", "PBE0 relaxation, in the main cell, 2 runs: 5 to 6 s each on one H100.", "PBE0 band edges, in the primitive cell (6 atoms): 12 s on 32 vCPUs (AMD EPYC)."]}